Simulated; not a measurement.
{"formula": "K2CeInBr8", "space_group": "P2/m", "property": "effective masses", "method": {"name": "r²SCAN+U without spin–orbit coupling or phonons, as the bare bands' conductivity masses, averaged over each edge's carriers at 300 K", "program": "The DFT code and BoltzTraP2 26.3.1"}, "notes": ["A carrier's mass is the harmonic mean over directions.", "The distance to the next band is the least at one k-point, among the states within 0.1 eV of the edge.", "A density-of-states mass is that of one band with both spins which would hold as many carriers.", "Spin–orbit coupling on its heavy atoms can change the masses markedly.", "The moments are held in their order, which a real crystal may have lost at 300 K. Another order, even of nearly the same energy, can halve or double a heavy mass.", "Values are capped at 50 mₑ. A heavier mass is only rough, and the interpolation's noise can make it far too light.", "These masses can depend strongly on the U, and with the same U two codes differed by a quarter in one of our tests. Real carriers in such a crystal may hop as small polarons, which are left out.", "Coordinates of k are in the reciprocal axes of the conventional cell.", "The remaining notes are on the crystal's structure and ground state.", "In our tests on UO₂, CeO₂ and CeF₃, the gap in r²SCAN+U was about 1 to 3 eV too narrow (against the measured gaps in Chen and Kaltsoyannis, J. Phys. Chem. C 126, 11426, 2022; Lukens et al., Chemical Science, 2023; and Itoh et al., Journal of Luminescence, 2009).", "r²SCAN+U can choose the wrong magnetic order, or give one to a crystal that really has none."], "caution": "Some of these results are doubtful; see the notes after them.", "values": {"electron_mass_mₑ": 1.7, "electron_masses_by_direction_mₑ": {"along b": 0.91, "at 18° from [101]": 1.8, "at 17° from [10−1]": 8.0}, "electron_density_of_states_mass_mₑ": 1.3, "effective_density_of_conduction_states_at_300_K_per_cm3": 3.9e+19, "conduction_bottom_at": "Γ", "distance_to_the_next_conduction_band_of_its_spin_eV": 0.2, "distance_to_the_conduction_bottom_of_the_other_spin_eV": 0.04, "hole_mass_mₑ": "over 50", "hole_masses_by_direction_mₑ": {"along a": "over 50", "along b": "over 50", "normal to the ab plane": "over 50"}, "hole_density_of_states_mass_mₑ": 19, "effective_density_of_valence_states_at_300_K_per_cm3": 2.1e+21, "valence_top_at": "zone-boundary point k = (0, 0.5, 0)", "distance_to_the_next_valence_band_of_its_spin_eV": 1.0, "distance_to_the_valence_top_of_the_other_spin_eV": 1.01}, "structure": {"cell": {"a": 7.104, "b": 8.72, "c": 7.214, "beta": 93.12}, "sites": [["K", "2i", 0, 0.2596, 0], ["Ce", "1g", 0.5, 0, 0.5], ["In", "1h", 0.5, 0.5, 0.5], ["Br", "2m", 0.2748, 0, 0.1608], ["Br", "2n", 0.3042, 0.5, 0.1866], ["Br", "4o", 0.2743, 0.2662, 0.6301]], "relaxed_in": "r²SCAN+U (U = 1 eV on Ce)", "starting_structure": "a calculated one from the Alexandria database"}, "ground_state": {"method": "r²SCAN+U", "program": "dft", "energy_above_hull_meV_per_atom": 72, "magnetic_order": "ferromagnetic", "kind_of_order_is_decided_in_this_method": false}, "notes_on_the_results": {"notes": ["The valence band comes within 0.02 eV of its top at Γ too.", "Holes, whose edge lies at the zone-boundary point k = (0, 0.5, 0): 8500 mₑ along a, 48000 along b and over 100000 normal to the ab plane, with a harmonic mean of 21000. Their band comes within 0.02 eV of that edge at Γ, where the gap counts as direct. Their density-of-states mass, that of one band with both spins which would hold as many carriers as all their valleys do, is 19.2 mₑ. At the edge's own wavevector, the next band of its spin lies 1.11 eV lower. Among the states within 0.1 eV of the edge, that vertical distance falls to about 1.00 eV. The other spin's edge lies about 1.01 eV lower.", "The gap of these bands, 1.83 eV, is well under HSE06's, 3.43, so their edges may be other states than the real ones, or have other shapes.", "The conduction band may be cerium's 4f, which r²SCAN misplaces.", "The remaining notes are on the crystal's structure and ground state.", "The magnetic order is undecided, since the lowest states are too close to rank with confidence.", "The magnetic order is in doubt, since the runs that ranked the orders may have filled the orbitals differently."], "on_the_method": {"known_error": "We have no test on magnets or on bands as narrow as its holes', whose masses depend strongly on the functional and the U, and whose real carriers often hop as small polarons."}}, "run_times": {"this_property": ["r²SCAN+U single point with band energies, 5 runs (12 atoms, 90 k-points, spin-polarised): from 20 s (bands at 40 k-points) to 1.7 min (bands at 251 k-points) on 16 vCPUs, summing to 6.2 min.", "BoltzTraP2, band interpolation and Boltzmann transport (12 atoms, 6 bands, 510 irreducible k-points): 4 s on 4 vCPUs (Intel Xeon).", "Together these used 1.7 vCPU-hours."]}}